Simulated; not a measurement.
{"formula": "ZnP2", "space_group": "P4_32_12", "property": "electric field gradients and quadrupole couplings", "method": {"name": "r²SCAN", "program": "dft", "known_error": "In our tests on 74 crystals, 83 quadrupole couplings of various elements lay typically 10% from the measured ones, and within 25% four times in five, though small ones can be far off."}, "notes": ["The gradients are for atoms at rest. Vzz is the tensor's principal value of largest size. A coupling is the size of eQVzz/h, for the isotope's tabulated quadrupole moment Q (Stone, IAEA, INDC(NDS)-0833, 2021). A site's number counts its element's sites in the structure's order.", "The remaining notes are on the crystal's structure and ground state.", "The gap in r²SCAN is typically 20 to 30% too narrow, by our tests."], "caution": "Some of these results are doubtful; see the notes after them.", "structure": {"cell": {"a": 5.059, "c": 18.43}, "sites": [["Zn", "8b", 0.1373, 0.3456, 0.1991], ["P", "8b", 0.0087, 0.0178, 0.374], ["P", "8b", 0.1808, 0.6967, 0.441]], "relaxed_in": "r²SCAN", "starting_structure": "a measured one from the Crystallography Open Database"}, "values": {"sites": {"Zn": {"Vzz_1e21_V_per_m2": -1.9, "asymmetry": 0.57, "Vzz_axis": "towards a neighbouring P", "isotope": "67Zn", "quadrupole_coupling_size_MHz": 5.6, "highest_NQR_line_MHz": 1.59}, "P1": {"Vzz_1e21_V_per_m2": -9.09, "asymmetry": 0.85}, "P2": {"Vzz_1e21_V_per_m2": -8.59, "asymmetry": 0.83}}}, "ground_state": {"method": "r²SCAN", "program": "dft", "energy_above_hull_meV_per_atom": 0, "magnetic_order": "none"}, "notes_on_the_results": {"notes": ["Where the asymmetry is near 1, Vzz's sign and axis say little."]}, "run_times": {"this_property": ["r²SCAN single point with electric field gradients (24 atoms, 98 k-points): 36 s on 4 vCPUs (AMD EPYC)."]}}